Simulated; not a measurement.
{"formula": "SrAs2O4", "space_group": "C2", "property": "surface energy and band edges", "of": {"face": "(6 0 -1)", "termination": "As (out of SrAsO), with O at 0.42 Å, AsO at 1.02 Å, O at 1.17 Å, SrAsO at 2.72 Å, O at 3.13 Å, AsO at 3.73 Å, O at 3.88 Å, SrO (out of SrAsO) at 3.96 Å and SrAsO at 5.43 Å beneath it as cut"}, "method": {"name": "r²SCAN+rVV10 on a slab, with HSE06 for the band edges that are marked so", "program": "dft", "known_error": "In our tests on ten faces, ionisation energies were on average 0.4 eV off in HSE06 and 0.8 in r²SCAN, and up to 1.1 and 1.7 too low (MgO), and seven faces' affinities 0.3 and 0.4 eV off on average, and up to 0.9 and 1.2; the surface energy is untested."}, "notes": ["The band edges are the crystal's own, and leave out the face's states in the gap.", "Layers, chains or molecules can stay where the learned potential left them, with forces under the limit, so the outer atoms' moves are unsure.", "The cut isn't flat, but goes round some atoms.", "The cut breaks 2.2 Sr–O (2.44 Å) bonds per nm², for the two new faces together.", "The slab is bare and stoichiometric. A learned potential (PET-OMat) chose its cut and starting positions, from which r²SCAN+rVV10 relaxed it, with its middle held. A reconstruction may have been missed.", "The remaining notes are on the crystal's structure and ground state.", "The gap in r²SCAN+rVV10 is typically 20 to 30% too narrow, by our tests."], "caution": "The crystal's structure or ground state is in some doubt; see the notes after the results.", "values": {"surface_energy_J_per_m2": 0.26, "ionisation_energy_eV": 6.25, "electron_affinity_eV": 2.1, "ionisation_energy_hse06_eV": 6.75, "electron_affinity_hse06_eV": 1.65, "gap_at_face_eV": 3.97, "filled_surface_states_above_valence_top_eV": 0.19, "tensile_surface_stress_averaged_over_directions_N_per_m": 0.1, "outer_atoms_move_out_from_slab_middle_A": {"As": 0.0}}, "structure": {"cell": {"a": 17.57, "b": 4.435, "c": 6.315, "beta": 93.12}, "sites": [["Sr", "4c", 0.2462, 0, 0.2501], ["As", "4c", 0.0954, 0.4641, 0.4253], ["As", "4c", 0.0915, 0.9651, 0.7835], ["O", "4c", 0.1049, 0.5706, 0.7074], ["O", "4c", 0.1067, 0.0702, 0.5047], ["O", "4c", 0.1821, 0.0103, 0.8969], ["O", "4c", 0.1896, 0.5083, 0.3677]], "relaxed_in": "r²SCAN+rVV10", "starting_structure": "a guess, made by putting other elements into another crystal's structure, and relaxing or resizing it with learned potentials", "slab": {"atoms": 84, "thickness_A": 16.3, "surface_cell": {"a": 4.43, "b": 20.56, "gamma": 83.8}}}, "ground_state": {"method": "r²SCAN+rVV10", "program": "dft", "energy_above_hull_meV_per_atom": 13, "magnetic_order": "none"}, "notes_on_the_results": {"notes": ["The remaining notes are on the crystal's structure and ground state.", "Learned potentials relaxed some other structures of this formula and put them higher, and DFT didn't calculate them, so one may still be lower."]}, "run_times": {"this_property": ["The learned potential PET-OMat, first guess at the structure, which DFT may not use (14 atoms): 13 s on 4 vCPUs (AMD EPYC).", "The learned potential PET-OMat, screening and relaxations of candidate slabs, 3 runs (at most 128 atoms): from 94 s (1 face) to 7.0 min (14 faces) on 16 vCPUs (AMD EPYC), summing to 11 min.", "r²SCAN+rVV10 relaxation in a fixed cell, 6 runs (cell with vacuum): from 15 s (28 atoms, 12 k-points, 6 steps) to 2.0 min (70 atoms, 8 k-points, 7 steps) on 16 vCPUs (AMD EPYC), summing to 5.3 min.", "r²SCAN+rVV10 single point, 7 runs (cell with vacuum): from 13 s (28 atoms, 20 k-points) to 57 s (70 atoms, 10 k-points) on 16 vCPUs (AMD EPYC), summing to 3.8 min.", "r²SCAN+rVV10 single point, 5 runs: from 17 s (28 atoms, 6 k-points, cell with vacuum) to 46 s (42 atoms, 3 k-points, cell with vacuum) on 4 vCPUs (AMD EPYC), summing to 2.1 min.", "r²SCAN+rVV10 single point with band energies, 3 runs (cell with vacuum): from 54 s (42 atoms, 20 k-points, bands at 26 k-points) to 2.5 min (70 atoms, 10 k-points, bands at 26 k-points) on 16 vCPUs (AMD EPYC), summing to 5.5 min.", "r²SCAN+rVV10 single point with band energies, 2 runs (14 atoms, bands at 1 k-point): 9 s (25 k-points) and 12 s (36 k-points) on 4 vCPUs (AMD EPYC).", "HSE06 single point with band energies (14 atoms, 25 k-points, bands at 3 k-points): 29 s on 16 vCPUs (AMD EPYC).", "HSE06 single point, 3 runs (cell with vacuum): from 39 s (28 atoms, 6 k-points) to 1.9 min (56 atoms, 3 k-points) on 16 vCPUs (AMD EPYC), summing to 3.6 min.", "Together these used 8.1 vCPU-hours.", "These runs were for 3 cuts of its faces together."]}}